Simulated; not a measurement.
{"formula": "Hf4InC2S", "space_group": "P-6m2", "property": "plasma frequency and Fermi velocity", "method": {"name": "r²SCAN", "program": "The DFT code and BoltzTraP2 26.3.1", "known_error": "In our tests on 28 metals, its plasma frequencies missed the measured ones by 13% in the median and were mostly too high, most of all in the magnets Fe and FeSn, at 1.7 and 2.6 times the measured."}, "notes": ["BoltzTraP2 interpolated the bands from 2168 irreducible k-points. The sums over the Fermi surface are at 300 K, without spin–orbit coupling. The plasma frequency is Drude's, unscreened. All electrons are taken to have one mean free path λ, which isn't calculated. Correlations that make electrons heavier are left out."], "structure": {"cell": {"a": 3.346, "c": 13.388}, "sites": [["Hf", "2g", 0, 0, 0.3643], ["Hf", "2h", "1/3", "2/3", 0.1838], ["In", "1a", 0, 0, 0], ["C", "2i", "2/3", "1/3", 0.274], ["S", "1d", "1/3", "2/3", 0.5]], "relaxed_in": "r²SCAN", "starting_structure": "a calculated one from the Open Quantum Materials Database"}, "values": {"plasma_frequency_eV": 3.18, "rms_fermi_velocity_1e5_m_per_s": 6.1, "resistivity_times_mean_free_path_1e-16_ohm_m2": 29.9, "lowest_plasma_frequency_eV": 1.93, "highest_plasma_frequency_eV": 3.65, "resistivity_times_mean_free_path_along_best_axis_1e-16_ohm_m2": 23.0, "resistivity_times_mean_free_path_along_worst_axis_1e-16_ohm_m2": 75.4}, "ground_state": {"method": "r²SCAN", "program": "dft", "energy_above_hull_meV_per_atom": 0, "magnetic_order": "none"}, "notes_on_the_results": {"notes": ["The plasma frequency is 3.65 eV in the ab plane and 1.93 along c, with a root mean square of 3.18. On their own k-mesh, these sums have 0.17 states per eV and atom at the Fermi level.", "The resistivity times λ is 23.0 × 10⁻¹⁶ Ω m² in the ab plane and 75.4 along c, with a harmonic mean of 29.9."]}, "run_times": {"this_property": ["r²SCAN single point with band energies, 2 runs (8 atoms, 432 k-points): 23 s (bands at 72 k-points) and 30 s (bands at 132 k-points) on 4 vCPUs (AMD EPYC).", "r²SCAN single point with band energies, 7 runs (8 atoms, 432 k-points): from 16 s (bands at 320 k-points) to 72 s (bands at 2,168 k-points) on 16 vCPUs, summing to 3.2 min.", "BoltzTraP2, band interpolation and Boltzmann transport, 5 runs (8 atoms, 4 bands): from 4 s (132 irreducible k-points) to 38 s (2,168 irreducible k-points) on 4 vCPUs (AMD EPYC), summing to 62 s.", "Together these used 59 vCPU-minutes."]}}